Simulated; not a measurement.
{"formula": "Pb", "space_group": "Fm-3m", "property": "phonon-limited electrical resistivity", "method": {"name": "Harmonic phonons and their coupling to the electrons by linear response in PBEsol, with spin–orbit coupling, and then the Boltzmann equation, whose result our own script scales to the converged plasma energy", "program": "dft", "known_error": "In our tests on 16 heavy metals it gave 0.6 to 1.3 times the measured resistivities, and typically 0.85 times."}, "notes": ["The mesh of phonons stands for a supercell 14 Å wide. The electrons' smearing of 0.4 eV, with which the phonons were calculated, can hide a weak charge-density wave. For the sums over the Fermi surface, the phonons and their coupling were interpolated onto a much denser mesh.", "The wire is a square one along an edge of the cubic cell, whose walls scatter every electron diffusely. Wires in other directions may differ: in our two tests on cubic metals, they gave up to 7% more in NiAl, and about twice as much in ReO₃.", "In our tests on 19 superconductors, which were without spin–orbit coupling, λ in PBEsol missed the value inferred from experiment by a factor of 1.4 on average.", "It's in PBEsol since we don't run r²SCAN's linear response with spin–orbit coupling."], "caution": "Some of these results are doubtful; see the notes after them.", "structure": {"cell": {"a": 4.996}, "sites": [["Pb", "4a", 0, 0, 0]], "relaxed_in": "r²SCAN", "starting_structure": "a measured one from the Crystallography Open Database"}, "values": {"resistivity_300K_microohm_cm": 22, "resistivity_rise_300K_percent_per_K": 0.34, "resistivity_77K_microohm_cm": 5.3, "resistivity_of_8nm_wire_along_best_of_three_axes_300K_microohm_cm": 34, "current_weighted_mean_free_path_300K_nm": 4.2, "drude_lifetime_300K_fs": 2.9, "electronic_thermal_conductivity_by_wiedemann_franz_300K_W_per_m_K": 34, "plasma_energy_eV": 8.8, "root_mean_square_fermi_speed_1e6_m_per_s": 1.3, "states_of_both_spins_at_fermi_level_per_eV_per_atom": 0.53, "electron_phonon_coupling_lambda": 1.57, "transport_electron_phonon_coupling": 1.44, "phonon_energy_below_which_half_of_the_transport_coupling_lies_meV": 4.6, "phonon_energy_below_which_half_of_the_resistivity_at_77K_lies_meV": 4.6}, "measured": ["The measured resistivity is 20.8 μΩ cm, at 293 K (quoted by Wikipedia).", "A measured resistivity includes scattering by defects, and in a magnet by spins.", "Measured: electron–phonon coupling constant 1.55 (approximate).", "Measured: electron–phonon coupling constant 1.55 (fcc).", "Measured: electron–phonon coupling constant 1.55 (inversion of superconducting tunnelling spectra).", "Measured: plasma energy 7.36 eV (Drude fit by eye to infrared optical constants).", "Measured: plasma energy 7.36 eV (from a Drude fit to permittivity).", "Measured: resistivity 21 μΩ cm (chemical lead).", "Measured: resistivity 20 μΩ cm (fcc, 293 K).", "Measured: resistivity 20.8 μΩ cm (293 K)."], "ground_state": {"method": "r²SCAN", "program": "dft", "energy_above_hull_meV_per_atom": 0, "magnetic_order": "none"}, "notes_on_the_results": {"notes": ["The values aren't for the structure given, but for the one to which it relaxes again in PBEsol without spin–orbit coupling, where its volume is 3.6% smaller.", "In μΩ cm, the resistivity is 1207 times the transport coupling, λ_tr, over the square of the plasma energy in eV, times 1.00 for how fully 300 K excites the phonons, and times 0.98 for the rest: the current favours the states that scatter least, and the bands change within kT of the Fermi level. The rise with temperature and the value at 77 K are by Ziman's formula, which at 77 K lay 10 to 80% above the full Boltzmann equation in our tests.", "The mean free path isn't scaled to the converged plasma energy, and its convergence with the mesh for the Fermi surface wasn't checked. With an eighth of the points on the mesh for the Fermi surface, the resistivity comes out 1% higher, and the wire's differs by 1%. The full mesh's density of states is within 3% of the converged one. The phonons' own mesh wasn't refined.", "Its λ is over 1.3, and one so large is often overstated. In our test, three compounds with one got about two to three times the λ that measurements give. The resistivity rises with λ."]}, "run_times": {"this_property": ["PBEsol single point (1 atom, 7×7×7 k-mesh): 3 s on 4 vCPUs (Intel Xeon).", "PBEsol relaxation, 2 runs (1 atom): 12 s (19×19×19 k-mesh, 4 steps) and 19 s (14×14×14 k-mesh, 5 steps) on 4 vCPUs (Intel Xeon).", "PBEsol+SOC DFPT electron–phonon coupling with its ground state, Boltzmann resistivity and Eliashberg equations (1 atom, 12×12×12 k-mesh, 4×4×4 q-mesh, 34×34×34 fine k- and q-mesh): 4.0 min on 16 vCPUs (Intel Xeon).", "Together these used 67 vCPU-minutes."]}}